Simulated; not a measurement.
{"material": "amorphous Hf₅₈Ta₃₁Nb₁₁ oxide", "family": "amorphous high-κ oxides", "design": {"base": "Hf", "second": "Ta", "second_percent": 31, "third": "Nb", "third_percent": 11, "fourth": null, "fourth_percent": 0, "nitrogen": 0}, "nominal_atomic_percent": {"Hf": 18.07, "Nb": 3.43, "O": 68.85, "Ta": 9.66}, "method": "One cell of this glass, which learned potentials quenched from the melt and DFT then relaxed. One cell's values scatter about the glass's. Springs kept the hot anions from pairing. So fast a quench leaves more disorder than a real glass has, and the composition may really crystallise or unmix. VASP then calculated the cells in r²SCAN+rVV10 at one k-point, without spin. A cell counts as relaxed if no force is over 0.15 eV/Å. A learned potential proposes how the ions follow a strain or a field, and directions in which it slides are pinned. That can leave one cell's modulus a fifth too high. The moduli are Voigt's averages, an upper bound. Neighbours are counted within 1.32 times the cation's usual distance to its three nearest anions, and their means are over the cations. The mean bond length averages each kind of bond's median. The formation energy is from the elements' crystals and molecules, whose runs had their own cutoff and k-meshes, with no correction. The electrons' responses are plain r²SCAN's. The spectrum is of independent electrons on a finer mesh, with the empty bands raised by HSE06's shift. Tauc's line is fitted where α is 30,000 to 200,000 per cm, and no gap is given where it ends well below the cells' lowest transitions. The index is at 633 nm, from ε∞ in a finite field, with that spectrum's dispersion.", "check_against_measurements": {"summary": "Against measurements on dense films and bulk glasses of oxides and oxynitrides, this method's mean error, and its root-mean-square error in a change, were: density 1% low and 5% (45 cases); Young's modulus 18% low and 21% (29 cases); index 1% high and 3% (34 cases); dielectric constant κ 3% low and 37% (76 cases); Tauc gap 13% low and 23% (31 cases, and 1 with no value). Over amorphous materials of all sorts, they were 1% high and 2% for 50 bond lengths, and 1% high and 13% for 53 coordination numbers. No formation energy or thermal conductivity was compared.", "properties": {"density": {"bar": "met", "least_change_taken_as_resolved": "12%"}, "Young's modulus": {"bar": "missed, with an error in a change of 21% (23% among films), against a bar of 11% and 64% for predicting no change", "least_change_taken_as_resolved": "26%"}, "refractive index": {"bar": "missed, with an error in a change of 4.1% among films, against a bar of 3.5% and 19% for predicting no change", "least_change_taken_as_resolved": "7%"}, "dielectric constant κ": {"bar": "missed, with an error in a change of 37% (45% among films), against a bar of 15% and 90% for predicting no change", "least_change_taken_as_resolved": "57%"}, "Tauc gap": {"bar": "missed, with an error in a change of 23%, against a bar of 9% and 39% for predicting no change", "least_change_taken_as_resolved": "26%"}, "mean bond length": {"bar": "missed, with an error in a change of 2.7% among films, against a bar of 2% and 22% for predicting no change", "least_change_taken_as_resolved": "4%"}, "mean coordination number": {"bar": "missed, with an error in a change of 13% (15% among films), against a bar of 10% and 69% for predicting no change", "least_change_taken_as_resolved": "17%"}}}, "atoms_in_the_cell": {"Hf": 18, "Nb": 3, "O": 66, "Ta": 9}, "density_g_per_cm3": 7.936, "youngs_modulus_gpa": 93.894, "mean_coordination": 6.0, "mean_bond_length_angstrom": 2.051, "formation_energy_ev_per_atom": -3.385, "bulk_modulus_gpa": 78.682, "shear_modulus_gpa": 36.082, "failures": [], "structure_from_the_learned_potential": {"cubic_cell_side_angstrom": 10.907, "positions_angstrom": {"Hf": [[2.987, 8.449, 4.428], [1.919, 8.738, 1.309], [0.843, 7.494, 6.904], [8.244, 8.729, 8.455], [4.097, 10.855, 1.969], [3.022, 2.334, 3.94], [7.982, 0.797, 7.245], [5.199, 3.342, 6.473], [0.214, 1.497, 7.951], [2.969, 9.931, 7.604], [1.42, 1.063, 0.283], [1.975, 4.633, 6.454], [5.463, 10.193, 9.645], [9.252, 0.345, 10.417], [9.364, 5.924, 1.842], [7.41, 4.808, 4.666], [7.721, 3.115, 9.547], [8.957, 2.289, 1.991]], "Nb": [[10.545, 2.657, 4.899], [6.328, 6.35, 10.056], [3.041, 7.095, 9.31]], "O": [[7.728, 8.594, 4.768], [9.187, 4.413, 9.153], [3.514, 3.569, 7.796], [2.132, 1.264, 2.24], [8.685, 6.237, 3.66], [6.553, 8.898, 7.208], [10.358, 7.45, 5.386], [9.08, 3.465, 3.99], [8.86, 4.133, 1.364], [2.53, 6.263, 7.653], [5.071, 7.826, 4.409], [4.187, 9.464, 6.023], [6.683, 2.544, 7.855], [0.542, 10.328, 1.57], [9.168, 10.152, 7.362], [1.276, 8.572, 3.237], [1.976, 7.359, 10.854], [7.906, 1.902, 0.156], [5.428, 10.841, 0.555], [3.389, 3.966, 5.2], [4.892, 6.4, 8.935], [9.619, 1.656, 6.241], [8.156, 6.698, 0.414], [6.795, 0.214, 5.685], [4.658, 1.775, 2.816], [5.935, 5.066, 6.012], [4.479, 1.736, 5.356], [0.279, 0.229, 9.673], [1.786, 8.984, 5.965], [8.613, 5.025, 6.28], [0.753, 3.03, 6.735], [3.267, 2.144, 10.83], [2.743, 10.352, 0.396], [9.498, 8.118, 2.1], [6.449, 4.501, 10.173], [8.404, 10.499, 1.26], [0.736, 4.306, 4.646], [0.226, 5.498, 7.3], [6.618, 8.29, 2.129], [2.533, 3.888, 2.684], [10.214, 9.99, 4.225], [1.691, 0.448, 7.368], [10.401, 1.661, 0.692], [4.046, 8.753, 9.202], [3.296, 6.564, 2.973], [2.869, 5.128, 10.15], [6.143, 5.525, 3.159], [3.784, 8.793, 2.182], [1.739, 8.46, 8.479], [10.395, 1.485, 3.288], [7.68, 6.645, 8.548], [1.992, 6.447, 5.17], [7.356, 10.792, 9.05], [5.156, 6.614, 0.675], [0.468, 5.907, 2.183], [1.321, 1.5, 4.711], [5.496, 10.365, 3.689], [4.365, 0.274, 8.372], [6.716, 2.898, 5.045], [7.387, 1.499, 2.896], [6.725, 8.494, 10.171], [1.114, 2.719, 9.439], [2.764, 10.479, 3.847], [9.21, 9.16, 10.206], [9.166, 1.711, 8.775], [9.917, 7.587, 7.963]], "Ta": [[9.296, 5.702, 7.823], [6.05, 1.272, 4.108], [8.02, 8.719, 0.896], [6.013, 9.252, 5.449], [0.864, 10.815, 3.418], [2.841, 3.414, 9.572], [5.234, 7.001, 2.54], [1.806, 5.42, 3.372], [9.415, 8.276, 4.095]]}}, "structure_relaxed_by_dft": {"cubic_cell_side_angstrom": 10.892, "positions_angstrom": {"Hf": [[2.991, 8.427, 4.438], [1.908, 8.704, 1.327], [0.851, 7.485, 6.884], [8.248, 8.743, 8.434], [4.096, 10.825, 1.949], [2.989, 2.297, 3.925], [7.955, 0.827, 7.239], [5.181, 3.333, 6.464], [0.205, 1.494, 7.944], [2.967, 9.915, 7.604], [1.413, 1.055, 0.286], [1.976, 4.613, 6.451], [5.473, 10.172, 9.603], [9.235, 0.357, 10.393], [9.365, 5.923, 1.798], [7.392, 4.783, 4.641], [7.732, 3.135, 9.544], [8.941, 2.278, 1.982]], "Nb": [[10.521, 2.656, 4.898], [6.334, 6.361, 10.042], [3.047, 7.067, 9.298]], "O": [[7.713, 8.512, 4.871], [9.197, 4.439, 9.139], [3.522, 3.546, 7.781], [2.076, 1.268, 2.249], [8.669, 6.212, 3.62], [6.512, 9.006, 7.268], [10.367, 7.406, 5.347], [9.053, 3.452, 3.971], [8.898, 4.123, 1.332], [2.513, 6.233, 7.654], [5.076, 7.818, 4.408], [4.169, 9.442, 6.013], [6.67, 2.548, 7.861], [0.539, 10.296, 1.562], [9.187, 10.186, 7.377], [1.275, 8.57, 3.26], [1.996, 7.34, 10.848], [7.893, 1.905, 0.155], [5.444, 10.763, 0.558], [3.365, 3.949, 5.177], [4.892, 6.413, 8.908], [9.576, 1.679, 6.24], [8.129, 6.698, 0.399], [6.813, 0.218, 5.655], [4.627, 1.755, 2.798], [5.904, 5.057, 5.967], [4.46, 1.734, 5.336], [0.274, 0.222, 9.661], [1.777, 8.992, 5.958], [8.57, 5.025, 6.259], [0.744, 3.023, 6.728], [3.282, 2.093, 10.856], [2.736, 10.318, 0.415], [9.489, 8.109, 2.087], [6.45, 4.512, 10.171], [8.412, 10.512, 1.278], [0.721, 4.304, 4.64], [0.214, 5.493, 7.239], [6.629, 8.284, 2.152], [2.52, 3.867, 2.674], [10.16, 9.947, 4.209], [1.695, 0.453, 7.368], [10.393, 1.656, 0.696], [4.043, 8.751, 9.183], [3.299, 6.549, 2.967], [2.892, 5.097, 10.126], [6.129, 5.515, 3.135], [3.782, 8.769, 2.198], [1.746, 8.43, 8.472], [10.359, 1.469, 3.298], [7.666, 6.671, 8.512], [2.011, 6.444, 5.166], [7.375, 10.806, 9.065], [5.151, 6.644, 0.661], [0.479, 5.92, 2.17], [1.293, 1.478, 4.727], [5.5, 10.339, 3.703], [4.356, 0.302, 8.362], [6.717, 2.875, 5.067], [7.336, 1.534, 2.855], [6.722, 8.495, 10.159], [1.146, 2.696, 9.438], [2.756, 10.478, 3.822], [9.197, 9.157, 10.193], [9.157, 1.74, 8.769], [9.911, 7.596, 7.926]], "Ta": [[9.283, 5.712, 7.791], [6.03, 1.281, 4.099], [8.007, 8.734, 0.9], [6.007, 9.259, 5.449], [0.838, 10.783, 3.417], [2.886, 3.368, 9.578], [5.221, 7.006, 2.539], [1.809, 5.405, 3.372], [9.371, 8.22, 4.09]]}}, "run_times": ["melt and quench on the learned potential PET-MAD-S 1.6 (with VASP's single points, to correct its pressure), 6 runs (96 to 103 atoms): 7,027 to 13,210 s each on 4 vCPUs (AMD EPYC).", "r²SCAN+rVV10 relaxation in VASP, 6 runs (96 to 103 atoms): 538 to 1,290 s each on 16 vCPUs (AMD EPYC, Intel Xeon).", "r²SCAN response to a field in VASP, 4 runs (96 to 103 atoms): 1,152 to 2,852 s each on 16 vCPUs (AMD EPYC, Intel Xeon).", "r²SCAN+rVV10 force constants in VASP, 4 runs (96 to 103 atoms): 725 to 1,122 s each on 16 vCPUs (AMD EPYC).", "r²SCAN+rVV10 elastic constants in VASP, 6 runs (96 to 103 atoms): 979 to 1,627 s each on 16 vCPUs (AMD EPYC, Intel Xeon).", "HSE06 levels in VASP, 4 runs (96 to 103 atoms): 155 to 400 s each on 16 vCPUs (AMD EPYC, Intel Xeon).", "r²SCAN optical spectrum in VASP, 4 runs (96 to 103 atoms): 604 to 1,166 s each on 16 vCPUs (AMD EPYC, Intel Xeon)."]}